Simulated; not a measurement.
{"formula": "GdCo2B2C", "space_group": "I4/mmm", "property": "relaxed structure and formation energy", "method": {"name": "r²SCAN", "program": "dft", "known_error": "On magnetic metals in our tests, it missed measured formation enthalpies by 0.08 eV per atom and volumes by 2% on average. Its competing phases and elements may have used one too. Put on one zero, their energies agreed within 0.13 meV per atom in nine of ten, but about one magnetic run in fifty ended in another state."}, "notes": ["A learned potential took the relaxation's first steps, and DFT finished it. No distortion of lower symmetry was looked for, except any that an order of spins or orbitals brings, so the crystal may be unstable against one.", "The hull is built from a list of measured and predicted phases of these elements, in the same method. Most of those were relaxed by a learned potential and then loosely by DFT, which in a few left the potential's cell as it was.", "In our tests the cohesive energies of 22 transition metals missed by 0.4 eV per atom on average, and a compound carries its elements' errors in proportion.", "The states at the Fermi level are averaged over about 0.1 eV.", "Our list of phases has no other structure of this formula, so none was compared.", "r²SCAN puts the magnetic metals Cr, Fe and Co too low in energy beside many of their compounds, so one that has been made can seem unstable, most of all where that element is among its competing phases. In our tests, the formation energies of CoSb, Co₂P, Zr₂Co, HfCo₂, FeGe, FeSi and Cr₃Si lay about 0.1 to 0.2 eV per atom above measured ones, but those of Pt's alloys with Cr or Fe (CrPt₃, FePt, FePt₃ and Fe₃Pt) lay about as far below.", "r²SCAN can give a metal moments that are too large, or that the real one lacks, and can choose the wrong order."], "values": {"formation_energy_eV_per_atom": -0.382, "energy_above_hull_meV_per_atom": 41, "cohesive_energy_eV_per_atom": 5.96, "band_gap_eV": 0.0, "states_at_fermi_level_per_eV_per_atom": 0.37, "unenhanced_sommerfeld_coefficient_mJ_per_K2_per_mol_of_atoms": 0.87, "density_g_per_cm3": 7.85, "volume_Å3_per_atom": 10.88, "magnetic_order": "antiferromagnetic", "kind_of_order_is_decided_in_this_method": true, "net_moment_μB_per_formula_unit": 0.0, "dimensions_of_bonding": 3, "is_polar": false, "nearest_neighbours_Å": {"B–C": 1.5, "Co–B": 2.09, "Gd–C": 2.5}, "neighbours": {"Gd": "4 C at 2.50 Å, 8 B at 2.92 Å, 8 Co at 3.15 Å and 4 Gd at 3.53 Å", "Co": "4 B at 2.09 Å, 4 Co at 2.50 Å and 4 Gd at 3.15 Å [CoB₄ tetrahedron, angles 106 to 116°]", "B": "1 C at 1.50 Å and 4 Co at 2.09 Å", "C": "2 B at 1.50 Å (180° apart) and 4 Gd at 2.50 Å"}, "lowest_mixture_of_other_formulas": [{"formula": "GdCo4B4", "space_group": "P4_2/n", "share_of_atoms": 0.5, "formation_energy_eV_per_atom": -0.417, "structure_is_by_analogy": true}, {"formula": "GdCoC2", "space_group": "Cc", "share_of_atoms": 0.222, "formation_energy_eV_per_atom": -0.346, "structure_is_by_analogy": true}, {"formula": "GdB2C2", "space_group": "P4/mbm", "share_of_atoms": 0.139, "formation_energy_eV_per_atom": -0.514, "structure_is_from": "the Materials Project"}, {"formula": "GdCo2B2", "space_group": "I4/mmm", "share_of_atoms": 0.139, "formation_energy_eV_per_atom": -0.484, "structure_is_from": "the Materials Project"}], "energy_above_that_mixture_meV_per_atom": 41}, "structure": {"cell": {"a": 3.534, "c": 10.455}, "sites": [["Gd", "2a", 0, 0, 0], ["Co", "4d", 0, 0.5, 0.25], ["B", "4e", 0, 0, 0.3562], ["C", "2b", 0, 0, 0.5]], "relaxed_in": "r²SCAN", "before_relaxation": {"source": "a calculated one from the Materials Project", "space_group": "I4/mmm", "cell": {"a": 3.566, "c": 10.25}, "sites": [["Gd", "2a", 0, 0, 0], ["Co", "4d", 0, 0.5, 0.25], ["B", "4e", 0, 0, 0.3531], ["C", "2b", 0, 0, 0.5]]}}, "notes_on_the_results": {"notes": ["Through its 4 C, Gd shares edges with 4 Gd, and corners with 4 Gd (Gd–C–Gd 180°). That count leaves out Co and B.", "The formation energy is relative to ferromagnetic hcp Gd, ferromagnetic fcc Co (lower in r²SCAN than its usual form), α-rhombohedral B and graphite.", "The relaxed crystal is itself among the listed phases, one from the Materials Project, and the Materials Project or the COD lists a sample in its space group."]}, "run_times": {"relaxation_and_ground_state": ["r²SCAN single point, 2 runs (6 atoms, spin-polarised): 33 s (147 k-points) and 57 s (800 k-points, light settings) on 4 vCPUs (AMD EPYC).", "r²SCAN relaxation (6 atoms, 576 k-points, spin-polarised, 6 steps): 21 s on 4 vCPUs (AMD EPYC).", "r²SCAN relaxation, 3 runs (spin-polarised, 5 steps): from 14 s (6 atoms, 1,600 k-points) to 23 s (12 atoms, 288 k-points) on 16 vCPUs (AMD EPYC), summing to 57 s.", "r²SCAN single point, 6 runs (spin-polarised): from 10 s (6 atoms, 800 k-points, light settings) to 29 s (12 atoms, 392 k-points, light settings) on 4 vCPUs (AMD EPYC), summing to 1.7 min.", "r²SCAN single point, 6 runs (12 atoms, spin-polarised): from 9 s (400 k-points, light settings) to 23 s (726 k-points) on 16 vCPUs (AMD EPYC), summing to 77 s.", "r²SCAN single point with band energies (12 atoms, 726 k-points, bands at 164 k-points, spin-polarised): 28 s on 16 vCPUs (AMD EPYC).", "Together these used 57 vCPU-minutes."]}}